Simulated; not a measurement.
{"formula": "Ba2CeSbO6", "space_group": "C2/m", "property": "lattice thermal conductivity", "of": {"temperature_K": 300}, "method": {"name": "the phonons' Boltzmann equation with three-phonon, four-phonon and isotope scattering but none by spins, and wave-like tunnelling between branches, on forces from r²SCAN+U", "program": "The DFT code, phono3py 4.13 and FourPhonon 1.3, with our own scripts for the force constants", "known_error": "In our test of r²SCAN near 300 K on 44 crystals that are bonded in three dimensions, it lay typically 13% above single crystals' measured values and 50% above polycrystals', and one in ten was off by a factor of 2. None of those was a metal or a magnet, or held hydrogen."}, "notes": ["The crystal is taken as perfectly ordered, and any mixing of its elements on one kind of site, as in a solid solution, would usually lower the conductivity, and greatly if their masses differ widely.", "The conductivity is a mean over directions, for the perfect lattice as it is at 0 K, whether or not that survives to this temperature.", "The force constants were fitted to the forces in 142 randomly displaced supercells, with Born charges found by perturbation theory with PBEsol+U, on the crystal as relaxed in that, with a U of 4 eV on Ce.", "The forces are those of the ferromagnetic state that was calculated, at 0 K. Heat that the spins carry is left out, and so is their scattering of phonons. That scattering would lower the lattice's part, above all where the spins are disordered. In our test at 300 K, MnF₂, MnO and MnTe, and NiO and Fe₂O₃ with a U, came out at 0.7 to 1.4 times their measured conductivities, but Cr₂O₃ at 3.4 times.", "The strongest bonds set the cubic forces' share, which says little of a loosely held atom.", "The carriers' medians are weighted by the heat that each mode carries, and that of the free path needn't be the product of the other two. These medians follow whichever modes still carry the heat, so more scattering can raise them.", "Branches are counted from the lowest at each wavevector.", "The phonons' mesh has 990 wavevectors, and a listed mode's share of the heat is that of all its equivalent wavevectors together. The modes nearest Γ also stand for the longer waves that the mesh misses, so their shares, and those of the lowest frequencies, depend on the mesh. The four-phonon rates are sampled at random, so the lifetime and share of a mode that is scattered mostly that way can be far off.", "Tunnelling between branches is in the conductivity, and is left out of the shares of the heat and of the medians.", "An element's sites are numbered in the order in which the structure lists them.", "The heat capacity and the diffusivity too are the vibrations' alone.", "Wavevectors q are in the reciprocal axes of the conventional cell.", "The values leave out spin–orbit coupling.", "The remaining notes are on the crystal's structure and ground state.", "In our tests on UO₂, CeO₂ and CeF₃, the gap in r²SCAN+U was about 1 to 3 eV too narrow (against the measured gaps in Chen and Kaltsoyannis, J. Phys. Chem. C 126, 11426, 2022; Lukens et al., Chemical Science, 2023; and Itoh et al., Journal of Luminescence, 2009).", "r²SCAN+U can choose the wrong magnetic order, or give one to a crystal that really has none."], "caution": "The crystal's structure or ground state is in some doubt; see the notes after the results.", "values": {"conductivity_W_per_m_K": 1.7, "conductivity_by_axis_W_per_m_K": {"a": 1.7, "b": 1.7, "c": 1.8}, "isotopically_pure_conductivity_W_per_m_K": 1.7, "conductivity_in_100_nm_grains_W_per_m_K": 1.6, "conductivity_by_axis_within_one_100_nm_grain_W_per_m_K": {"a": 1.5, "b": 1.6, "c": 1.7}, "frequency_below_which_heat_is_carried_in_100_nm_grains_cm-1": {"50%": 105, "90%": 327}, "percent_of_heat_by_the_lowest_three_branches_in_100_nm_grains": 40, "lattice_thermal_diffusivity_mm2_per_s": 0.8, "isochoric_heat_capacity_MJ_per_m3_K": 2.17, "heat_carriers": {"median_free_path_nm": 3.0, "median_speed_km_per_s": 2.2, "median_lifetime_ps": 1.7, "percent_of_heat_capacity_that_carries_half_the_heat": 5.3}, "frequency_below_which_heat_is_carried_cm-1": {"50%": 83, "90%": 253}, "percent_of_heat_by_frequency_cm-1": {"0 to 50": 31, "50 to 100": 22, "100 to 150": 24, "150 to 200": 9, "200 to 250": 4, "250 to 300": 1, "300 to 350": 2, "350 to 400": 2, "400 to 450": 1, "over 450": 4}, "percent_of_heat_by_branch": {"1": 13, "2": 21, "3": 12, "4": 3, "5": 2, "6": 2, "7 to 30": 47}, "modes_that_carry_the_most_heat": [{"branch": 3, "at": "q = (0, 0, 1/9)", "equivalent_wavevectors": 2, "frequency_cm-1": 41, "speed_km_per_s": 5.3, "lifetime_ps": 12, "percent_of_heat": 2.7}, {"branch": 3, "at": "q = (0, 1/11, 0)", "equivalent_wavevectors": 2, "frequency_cm-1": 28, "speed_km_per_s": 5.5, "lifetime_ps": 15, "percent_of_heat": 2.3}, {"branch": 2, "at": "q = (0, 0, 1/9)", "equivalent_wavevectors": 2, "frequency_cm-1": 24, "speed_km_per_s": 3.2, "lifetime_ps": 27, "percent_of_heat": 2.1}, {"branch": 3, "at": "q = (1/5, 0, −1/9)", "equivalent_wavevectors": 2, "frequency_cm-1": 39, "speed_km_per_s": 5.4, "lifetime_ps": 8.3, "percent_of_heat": 1.8}, {"branch": 2, "at": "q = (1/5, 0, −1/9)", "equivalent_wavevectors": 2, "frequency_cm-1": 23, "speed_km_per_s": 3.3, "lifetime_ps": 20, "percent_of_heat": 1.6}, {"branch": 2, "at": "q = (1/5, 0, 0)", "equivalent_wavevectors": 2, "frequency_cm-1": 21, "speed_km_per_s": 2.7, "lifetime_ps": 22, "percent_of_heat": 1.2}, {"branch": 2, "at": "q = (0, 1/11, 1/9)", "equivalent_wavevectors": 4, "frequency_cm-1": 26, "speed_km_per_s": 3.1, "lifetime_ps": 10, "percent_of_heat": 1.2}, {"branch": 3, "at": "q = (1/5, 0, 0)", "equivalent_wavevectors": 2, "frequency_cm-1": 45, "speed_km_per_s": 5.5, "lifetime_ps": 4.4, "percent_of_heat": 1.0}], "heat_capacity_weighted_anharmonic_linewidth_percent_of_frequency": 3.8, "cubic_forces_at_classical_thermal_displacements_percent_of_harmonic": 14, "four_phonon_percent_of_heat_carrying_phonons_scattering": 21, "tunnelling_percent_of_conductivity": 18}, "structure": {"cell": {"a": 10.518, "b": 6.073, "c": 6.116, "beta": 125.3}, "sites": [["Ba", "4i", 0.2487, 0, 0.746], ["Ce", "2a", 0, 0, 0], ["Sb", "2d", 0, 0.5, 0.5], ["O", "4i", 0.2704, 0, 0.2189], ["O", "8j", 0.0271, 0.2681, 0.2985]], "relaxed_in": "r²SCAN+U (U = 1 eV on Ce)", "starting_structure": "a calculated one from the Open Quantum Materials Database"}, "ground_state": {"method": "r²SCAN+U", "program": "dft", "energy_above_hull_meV_per_atom": 0, "magnetic_order": "ferromagnetic", "kind_of_order_is_decided_in_this_method": false}, "notes_on_the_results": {"notes": ["The conductivity would be 27% higher without four-phonon scattering, and 2% lower in the relaxation-time approximation.", "Our own correction for the longest sound waves, which phono3py's mesh samples poorly, gives 7% of the conductivity.", "The grains' walls are taken to scatter every phonon. The conductivity in grains includes 0.32 W/(m K) of tunnelling, which was calculated again with the walls' scattering added to the modes' widths. The values by axis within one grain include tunnelling.", "Tunnelling isn't calculated again for the mean values without four-phonon scattering and with one isotope of each element, but is held at 0.32 W/(m K).", "By the fitted force constants, the lowest optical mode at Γ is 42 cm⁻¹, with 100% of its kinetic energy on O (93% on O2); and the lowest mode of the waves that double the cell, at the zone-boundary point q = (1, 0, 0), is 40 cm⁻¹, with 56% of its kinetic energy on Ba and 44% on O (43% on O2). A mode can be low because its atoms are heavy, so these shares needn't show which atom is held most loosely.", "A separate calculation of its harmonic spectrum, by frozen waves, found no imaginary mode at its own wavevectors.", "The remaining notes are on the crystal's structure and ground state.", "The magnetic order is undecided, since the lowest states are too close to rank with confidence."]}, "run_times": {"this_property": ["Drawing of randomly displaced supercells: 2 s on 4 vCPUs (AMD EPYC).", "r²SCAN+U single point, 146 runs (spin-polarised): from 39 s (30 atoms, 12 k-points) to 3.9 min (50 atoms, 3×3×3 k-mesh) on 16 vCPUs, summing to 3.4 h.", "PBEsol+U single point, 5 runs (10 atoms, spin-polarised): from 6 s (3×3×3 k-mesh, light settings) to 32 s (6×6×6 k-mesh) on 4 vCPUs (AMD EPYC), summing to 70 s.", "PBEsol+U search for the lowest filling of the orbitals, 2 runs (10 atoms, 16 k-points, spin-polarised, light settings): 5 to 7 s each on 4 vCPUs (AMD EPYC).", "PBEsol+U relaxation (10 atoms, 4×4×4 k-mesh, spin-polarised, 6 steps): 60 s on 4 vCPUs (AMD EPYC).", "PBEsol+U single point with band energies (10 atoms, 6×6×6 k-mesh, bands at 135 k-points, spin-polarised): 19 s on 16 vCPUs (AMD EPYC).", "PBEsol+U single point with band energies (10 atoms, 6×6×6 k-mesh, bands at 39 k-points, spin-polarised): 33 s on 4 vCPUs (AMD EPYC).", "PBEsol+U DFPT permittivity and Born charges with their ground state (10 atoms, 105 k-points, 288-point k-mesh for the field's response in a reduced basis, 480-point k-mesh for the sum of the electric susceptibility, spin-polarised): 2.4 min on 16 vCPUs (AMD EPYC).", "phono3py and FourPhonon, phonon Boltzmann transport with three-phonon scattering and randomly sampled four-phonon processes, after a fit of force constants to given forces (10 atoms, 990 three-phonon q-points): 5.2 min on 16 vCPUs (AMD EPYC).", "Together these used 57 vCPU-hours."]}}